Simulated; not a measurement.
{"formula": "Cu5Au6Zn", "space_group": "Immm", "property": "plasma frequency and Fermi velocity", "method": {"name": "r²SCAN", "program": "The DFT code and BoltzTraP2 26.3.1", "known_error": "In our tests on 28 metals, its plasma frequencies missed the measured ones by 13% in the median and were mostly too high, most of all in the magnets Fe and FeSn, at 1.7 and 2.6 times the measured."}, "notes": ["BoltzTraP2 interpolated the bands from 4063 irreducible k-points. The sums over the Fermi surface are at 300 K, without spin–orbit coupling. The plasma frequency is Drude's, unscreened. All electrons are taken to have one mean free path λ, which isn't calculated. Correlations that make electrons heavier are left out."], "values": {"plasma_frequency_eV": 8.39, "rms_fermi_velocity_1e5_m_per_s": 11.8, "resistivity_times_mean_free_path_1e-16_ohm_m2": 8.45, "lowest_plasma_frequency_eV": 8.06, "highest_plasma_frequency_eV": 8.71, "resistivity_times_mean_free_path_along_best_axis_1e-16_ohm_m2": 7.88, "resistivity_times_mean_free_path_along_worst_axis_1e-16_ohm_m2": 9.27}, "structure": {"cell": {"a": 4.107, "b": 6.963, "c": 12.329}, "sites": [["Cu", "2a", 0, 0, 0], ["Cu", "4i", 0, 0, 0.3328], ["Cu", "4j", 0.5, 0, 0.1676], ["Au", "4h", 0, 0.2526, 0.5], ["Au", "8l", 0, 0.2488, 0.1671], ["Zn", "2d", 0.5, 0, 0.5]], "relaxed_in": "r²SCAN", "starting_structure": "a calculated one from the Alexandria database"}, "ground_state": {"method": "r²SCAN", "program": "dft", "energy_above_hull_meV_per_atom": 0, "magnetic_order": "none"}, "notes_on_the_results": {"notes": ["The plasma frequency is 8.71 eV along c, 8.39 along a and 8.06 along b, with a root mean square of 8.39. On their own k-mesh, these sums have 0.29 states per eV and atom at the Fermi level.", "The resistivity times λ is 7.88 × 10⁻¹⁶ Ω m² along c, 8.32 along a and 9.27 along b, with a harmonic mean of 8.45."]}, "run_times": {"this_property": ["r²SCAN single point with band energies, 15 runs (12 atoms, 240 k-points): from 19 s (bands at 93 k-points) to 80 s (bands at 677 k-points) on 16 vCPUs (Intel Xeon), summing to 9.6 min.", "BoltzTraP2, band interpolation and Boltzmann transport, 4 runs (12 atoms, 7 bands): from 13 s (496 irreducible k-points) to 24 s (1,319 irreducible k-points) on 4 vCPUs (AMD EPYC), summing to 67 s.", "BoltzTraP2, band interpolation and Boltzmann transport (12 atoms, 7 bands, 4,063 irreducible k-points): 66 s on 32 vCPUs (Intel Xeon).", "Together these used 3.2 vCPU-hours."]}}